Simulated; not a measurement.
{"formula": "V2O5", "space_group": "Cmcm", "property": "lattice thermal conductivity", "of": {"temperature_K": 300}, "method": {"name": "harmonic phonons by finite displacements in r²SCAN+rVV10", "program": "Our DFT code for the forces and phonopy 4.13 for the interpolation, with our own scripts for the force constants and sums", "known_error": "In our tests of r²SCAN, 11 of 136 crystals with a measured structure had an imaginary mode, and in 7 crystals whose lowest mode was at 20i to 73i cm⁻¹, VASP's lay within 9 cm⁻¹ of it."}, "notes": ["Wavevectors q are in the reciprocal axes of the conventional cell. After ≡ comes the shortest equivalent one.", "The remaining notes are on the crystal's structure and ground state.", "In our tests on thirteen oxides of pentavalent V, the gap in r²SCAN was from 13% narrower than the measured one to 30% wider, and more often wider."], "caution": "The crystal's structure or ground state is in some doubt; see the notes after the results.", "structure": {"cell": {"a": 3.529, "b": 9.737, "c": 11.371}, "sites": [["V", "8f", 0, 0.2031, 0.1047], ["O", "4c", 0, 0.2706, 0.25], ["O", "8f", 0, 0.0433, 0.1197], ["O", "8f", 0, 0.2506, 0.5682]], "relaxed_in": "r²SCAN+rVV10", "starting_structure": "a calculated one from the Alexandria database"}, "values": {"conductivity_W_per_m_K": null}, "ground_state": {"method": "r²SCAN+rVV10", "program": "our DFT code", "energy_above_hull_meV_per_atom": 58, "magnetic_order": "none"}, "notes_on_the_results": {"notes": ["No conductivity was calculated, since the Boltzmann equation needs every phonon to be real.", "There are imaginary modes at 1 of the 6 wavevectors that were calculated. The lowest calculated mode is 37i cm⁻¹ at the zone-boundary point q = (1, 0, 0) ≡ (0, 1, 0). It has 55% of its kinetic energy on V and 45% on O, and moves the atoms mostly along a. So the crystal would distort at 0 K, unless zero-point motion prevents it. Heat can make such a structure stable, which harmonic phonons can't show.", "The remaining notes are on the crystal's structure and ground state.", "The crystal lies 58 meV per atom above another structure of this formula, one from our own calculations in space group P4/n.", "Another structure of this formula, a measured one (COD 2020756) in space group Pmmn, lies 44 meV per atom below the crystal."]}, "run_times": {"this_property": ["Our DFT code, r²SCAN+rVV10 single point (14 atoms, 192 k-points): 18 s on 4 vCPUs (AMD EPYC).", "Our DFT code, r²SCAN+rVV10 single point, 57 runs: from 10 s (14 atoms, 192 k-points) to 44 s (28 atoms, 96 k-points) on 16 vCPUs (AMD EPYC), summing to 28 min.", "Our DFT code, r²SCAN DFPT permittivity and Born charges with their ground state (14 atoms, 80 k-points, further k-points of its own for the field's response): 14 s on 16 vCPUs (AMD EPYC).", "phonopy, phonon spectrum and thermal properties from given force constants (14 atoms): 4 s on 4 vCPUs (AMD EPYC).", "phonopy, phonon density of states from given force constants (14 atoms): 2 s on 4 vCPUs (AMD EPYC).", "Together these used 7.6 vCPU-hours."]}}